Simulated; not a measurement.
{"formula": "BaCa2PbCl8", "space_group": "P2/m", "property": "band gap", "method": {"name": "HSE06, without phonons or spin–orbit coupling, but for the values that name the coupling", "program": "dft", "known_error": "In our tests on ten halides of Tl or Pb, HSE06 without spin–orbit coupling missed the measured gap by 0.3 eV on average, either way."}, "notes": ["The change that spin–orbit coupling makes to the gap is from HSE06 made self-consistent with it.", "In our tests on five halides of Tl or Pb, HSE06's gap with the coupling was 0.4 to 1.0 eV narrower than the measured one.", "Coordinates of k are in the reciprocal axes of the conventional cell."], "values": {"band_gap_eV": 5.33, "gap_type": "indirect", "valence_top_at": "zone-boundary point k = (0.5, 0.5, 0)", "conduction_bottom_at": "zone-boundary point k = (0, 0, 0.5)", "least_direct_gap_eV": 5.39, "least_direct_gap_at": "zone-boundary point k = (0.5, 0.5, 0)", "band_gap_with_spin_orbit_eV": 4.49, "least_direct_gap_with_spin_orbit_eV": 4.56}, "structure": {"cell": {"a": 6.528, "b": 8.654, "c": 6.506, "beta": 90.71}, "sites": [["Ba", "1a", 0, 0, 0], ["Ca", "2l", 0.5, 0.2546, 0.5], ["Pb", "1b", 0, 0.5, 0], ["Cl", "2m", 0.2715, 0, 0.6227], ["Cl", "2n", 0.2662, 0.5, 0.6413], ["Cl", "4o", 0.2663, 0.2622, 0.1528]], "relaxed_in": "r²SCAN+rVV10", "starting_structure": "a calculated one from the Alexandria database"}, "ground_state": {"method": "r²SCAN+rVV10", "program": "dft", "energy_above_hull_meV_per_atom": 74, "band_gap_eV": 4.71, "band_gap_with_spin_orbit_eV": 3.88, "magnetic_order": "none"}, "run_times": {"this_property": ["HSE06 single point with band energies, 2 runs (12 atoms): 18 s (16 k-points, bands at 6 k-points) and 19 s (12 k-points, bands at 3 k-points) on 16 vCPUs (Intel Xeon).", "HSE06+SOC single point with band energies (12 atoms, 12 k-points, bands at 3 k-points): 95 s on 16 vCPUs (Intel Xeon).", "Together these used 35 vCPU-minutes."]}}